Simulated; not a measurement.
{"formula": "ZnTa4S8", "space_group": "F-43m", "property": "orbital make-up of the electronic states", "method": {"name": "r²SCAN, with Löwdin's projections of the states", "program": "our DFT code", "known_error": "In our tests on 61 crystals, our DFT code and VASP agreed within 0.05 eV on a centre and 1 point on a share nine times in ten, but another choice of orbitals often changes a share by 10 to 60% of itself, and typically moves a centre by 0.1 eV, or by 0.3 for an early metal's d and 0.7 for a metal's p."}, "notes": ["Our DFT code projects the states on free atoms' orbitals, made orthogonal by Löwdin's method, and our own script averages over energy, so counts and shares are approximate.", "A shell's centre is the mean energy of the middle 80% of its filled states, over all its element's atoms, and its marks are the means around their 10% and 90% points. Its count includes its share of the bonds, so a formally empty shell has one too.", "In our tests against measurement (in arXiv:1505.05245 and arXiv:2007.11150), r²SCAN put the d states of Zn and Cd 1.6 to 3.2 eV too high.", "Energies are from the valence-band top, and states are counted down to −17 eV. A shell may have gaps between its marks, so its centre is a mean and needn't be a level. Weight in a distant band can pull a mark far out, and the centre too.", "The shares of the highest filled and the lowest empty state are means over any states that are degenerate with them. Those within 0.3 eV can differ, since a flatter band nearby can outweigh that state.", "The rest of the states lies in shells that aren't named, such as most elements' outer s, or in no orbital, as between the atoms. Most metals' empty p shells aren't projected on, so their neighbours' counts and shares take in part of that weight.", "These states are calculated without spin–orbit coupling, which would split Ta 5d, and could mix or swap the make-up of the band edges.", "The remaining notes are on the crystal's structure and ground state.", "The ground state's two gaps alone don't show whether spin–orbit coupling has inverted the bands."], "caution": "The crystal's structure or ground state is in some doubt; see the notes after the results.", "values": {"filled_shells": {"Zn 3d": {"electrons_per_atom": 10.0, "centre_eV": -7.12, "lower_mark_eV": -7.3, "upper_mark_eV": -6.2}, "Ta 5d": {"electrons_per_atom": 3.8, "centre_eV": null, "lower_mark_eV": null, "upper_mark_eV": -0.2}, "S 3p": {"electrons_per_atom": 4.6, "centre_eV": -3.73, "lower_mark_eV": -5.9, "upper_mark_eV": -1.7}}, "shares_within_0.3_eV_of_the_valence_band_top_percent": {"Ta 5d": 78, "S 3p": 19, "the rest": 3}, "shares_within_0.3_eV_of_the_conduction_band_bottom_percent": {"Ta 5d": 78, "S 3p": 14, "the rest": 8}, "shares_of_the_highest_filled_state_percent": {"Ta 5d": 79, "S 3p": 19, "the rest": 2}, "shares_of_the_lowest_empty_state_percent": {"Ta 5d": 75, "S 3p": 15, "the rest": 10}}, "structure": {"cell": {"a": 9.991}, "sites": [["Zn", "4a", 0, 0, 0], ["Ta", "16e", 0.3935, 0.3935, 0.3935], ["S", "16e", 0.1344, 0.1344, 0.1344], ["S", "16e", 0.6318, 0.6318, 0.6318]], "relaxed_in": "r²SCAN", "starting_structure": "a calculated one from the Alexandria database"}, "ground_state": {"method": "r²SCAN", "program": "our DFT code", "energy_above_hull_meV_per_atom": 16, "magnetic_order": "none"}, "notes_on_the_results": {"notes": ["Part of Ta 5d lies far down, among the s bands, which pull its lower mark down to −9.6 eV, and can pull its centre too, which comes out at −3.33 eV, so neither is given as a value.", "The remaining notes are on the crystal's structure and ground state.", "In r²SCAN, a gap as narrow as this crystal's is often half the real one, or less."]}, "run_times": {"this_property": ["Our DFT code, r²SCAN single point with density of states (13 atoms, 5×5×5 k-mesh, 10×10×10 k-mesh for the density of states): 15 s on 16 vCPUs (AMD EPYC)."]}}